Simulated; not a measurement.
{"formula": "SrAu4Cd2", "space_group": "I4/mmm", "property": "relaxed structure and formation energy", "method": {"name": "r²SCAN", "program": "dft", "known_error": "On alloys and other crystals with few anions or none in our tests, it missed measured formation enthalpies by 0.05 eV per atom and volumes by 1.5% on average. Its competing phases and elements may have used one too. Put on one zero, their energies agreed within 0.13 meV per atom in nine of ten, but about one magnetic run in fifty ended in another state."}, "notes": ["A learned potential took the relaxation's first steps, and DFT finished it. No distortion of lower symmetry was looked for, except any that an order of spins or orbitals brings, so the crystal may be unstable against one.", "The values with spin–orbit coupling rest on a further run, with no atom moved. All the others leave it out.", "The hull is built from a list of measured and predicted phases of these elements, in the same method. Most of those were relaxed by a learned potential and then loosely by DFT, which in a few left the potential's cell as it was.", "In our tests the cohesive energies of 22 transition metals missed by 0.4 eV per atom on average, and a compound carries its elements' errors in proportion.", "The states at the Fermi level are averaged over about 0.1 eV.", "The formation energy is relative to fcc Sr (ferromagnetic in r²SCAN, unlike the real metal; the moments lower it by about 8 meV per atom), fcc Au and hcp Cd.", "Our list of phases has no other structure of this formula, so none was compared."], "values": {"formation_energy_eV_per_atom": -0.511, "energy_above_hull_meV_per_atom": 0, "cohesive_energy_eV_per_atom": 3.03, "band_gap_eV": 0.0, "states_at_fermi_level_per_eV_per_atom": 0.23, "unenhanced_sommerfeld_coefficient_mJ_per_K2_per_mol_of_atoms": 0.54, "density_g_per_cm3": 12.39, "volume_Å3_per_atom": 21.07, "magnetic_order": "none", "formation_energy_with_spin_orbit_eV_per_atom": -0.504, "band_gap_with_spin_orbit_eV": 0.0, "states_at_fermi_level_with_spin_orbit_per_eV_per_atom": 0.24, "dimensions_of_bonding": 3, "is_polar": false, "nearest_neighbours_Å": {"Cd–Cd": 2.8, "Au–Au": 2.82, "Sr–Au": 3.14}, "neighbours": {"Sr": "12 Au (4 at 3.14 and 8 at 3.44 Å)", "Au": "4 Au (2 at 2.82 and 2 at 3.03 Å), 4 Cd at 2.98 Å and 3 Sr (1 at 3.14 and 2 at 3.44 Å)", "Cd": "2 Cd at 2.80 Å and 8 Au at 2.98 Å"}, "shortest_distances_of_other_pairs_Å": {"Sr–Cd": 3.89}, "lowest_mixture_of_other_formulas": [{"formula": "Sr3Au9Cd2", "space_group": "Immm", "share_of_atoms": 0.4, "formation_energy_eV_per_atom": -0.587, "structure_is_from": "Alexandria"}, {"formula": "Sr2Au6Cd3", "space_group": "R-3c", "share_of_atoms": 0.314, "formation_energy_eV_per_atom": -0.536, "structure_is_by_analogy": true}, {"formula": "AuCd", "space_group": "Pmma", "share_of_atoms": 0.286, "formation_energy_eV_per_atom": -0.213, "structure_is_from": "the Materials Project"}], "energy_above_that_mixture_meV_per_atom": -47}, "structure": {"cell": {"a": 7.252, "c": 5.608}, "sites": [["Sr", "2a", 0, 0, 0], ["Au", "8h", 0.3058, 0.3058, 0], ["Cd", "4d", 0, 0.5, 0.25]], "relaxed_in": "r²SCAN", "before_relaxation": {"source": "a calculated one from the Materials Cloud three-dimensional crystals database, as copied in the data set Massive Atomic Diversity", "space_group": "I4/mmm", "cell": {"a": 7.184, "c": 5.522}, "sites": [["Sr", "2a", 0, 0, 0], ["Au", "8h", 0.3062, 0.3062, 0], ["Cd", "4d", 0, 0.5, 0.25]]}}, "notes_on_the_results": {"notes": ["The relaxed crystal is itself among the listed phases, one built by analogy with a form of CaAu₄Cd₂.", "No lower state came from starting with parallel spins.", "Its electrons could fill whole bands, but these overlap the next by at least 1.77 eV."]}, "run_times": {"relaxation_and_ground_state": ["r²SCAN single point, 5 runs (7 atoms): from 8 s (256 k-points, light settings) to 16 s (9×9×9 k-mesh) on 4 vCPUs (AMD EPYC), summing to 60 s.", "r²SCAN relaxation (7 atoms, 256 k-points, 3 steps): 12 s on 4 vCPUs (AMD EPYC).", "r²SCAN single point with band energies (7 atoms, 7×7×7 k-mesh, bands at 149 k-points): 21 s on 4 vCPUs (AMD EPYC).", "r²SCAN single point with density of states (7 atoms, 5×5×5 k-mesh, 10×10×10 k-mesh for the density of states): 16 s on 4 vCPUs (AMD EPYC).", "r²SCAN+SOC single point with density of states (7 atoms, 5×5×5 k-mesh, 10×10×10 k-mesh for the density of states): 19 s on 16 vCPUs (AMD EPYC).", "Together these used 12 vCPU-minutes."]}}